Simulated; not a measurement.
{"formula": "SrYCuTe3", "space_group": "P2_1/m", "property": "band gap under pressure", "method": {"name": "r²SCAN+rVV10, from cells of slightly less and more volume with the shape and atoms relaxed, at 0 K", "program": "dft", "known_error": "In our tests of r²SCAN on nine mostly stiff crystals without moments, the gap's dE/d ln V was on average 1.0 eV from the measured one and its dE/dP 7 meV per GPa, though a soft crystal's error per GPa can be many times that."}, "notes": ["The slopes leave out spin–orbit coupling, which can change them.", "The remaining notes are on the crystal's structure and ground state.", "r²SCAN+rVV10 puts Cu's and Ag's filled d levels too high, so such a compound's gap is typically 0.6 to 1.1 eV too narrow, and can close."], "caution": "The crystal's structure or ground state is in some doubt; see the notes after the results.", "structure": {"cell": {"a": 9.071, "b": 4.318, "c": 9.628, "beta": 103.74}, "sites": [["Sr", "2e", 0.1855, 0.25, 0.2452], ["Y", "2e", 0.674, 0.25, 0.1634], ["Cu", "2e", 0.0746, 0.25, 0.5771], ["Te", "2e", 0.0977, 0.25, 0.8629], ["Te", "2e", 0.5643, 0.25, 0.8312], ["Te", "2e", 0.7756, 0.25, 0.484]], "relaxed_in": "r²SCAN+rVV10", "starting_structure": "a calculated one from the Open Quantum Materials Database"}, "values": {"gap_slope_with_pressure_meV_per_GPa": -28.1, "gap_slope_with_log_volume_eV": 1.15, "least_direct_gap_slope_with_log_volume_eV": 1.15, "hydrostatic_bulk_modulus_GPa": 40.9}, "ground_state": {"method": "r²SCAN+rVV10", "program": "dft", "energy_above_hull_meV_per_atom": 15, "band_gap_eV": 0.56, "band_gap_with_spin_orbit_eV": 0.49, "magnetic_order": "none"}, "notes_on_the_results": {"notes": ["With 2% less and more volume (steps of 0.02 in ln V), and the shape and atoms relaxed, the pressure changes by +0.85 and −0.78 GPa, which is a bulk modulus of 40.9 GPa. Each 1% of volume changes a by 0.42%, b by 0.24% and c by 0.33%, and the angles too.", "The r²SCAN+rVV10 gap changes by −24 meV when squeezed and by +22 meV when stretched, so dE/d ln V is 1.15 eV and dE/dP is −28.1 meV per GPa.", "The gap stays direct, so the least direct gap has nearly the same slope.", "The remaining notes are on the crystal's structure and ground state.", "The crystal's relaxation moved far from the starting structure.", "The crystal lies 15 meV per atom above another structure of this formula, one from our own calculations in space group Cmcm."]}, "run_times": {"this_property": ["r²SCAN+rVV10 relaxation in a fixed cell, 9 runs (12 atoms, 100 k-points): from 21 s (4 steps) to 54 s (5 steps) on 16 vCPUs (Intel Xeon), summing to 4.5 min.", "r²SCAN+rVV10 single point with band energies, 3 runs (12 atoms, 72 k-points, bands at 32 k-points): 12 to 16 s each on 16 vCPUs (Intel Xeon), summing to 40 s.", "Together these used 83 vCPU-minutes."]}}